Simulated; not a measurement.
{"formula": "Pd2ZrAl", "space_group": "Fm-3m", "property": "shifts of the vibrations at Γ with pressure", "method": {"name": "harmonic modes at Γ, from force constants by perturbation theory in r²SCAN, in cells with 2% less and more volume, with the shape and atoms relaxed", "program": "The DFT code, with our own scripts for the modes and their slopes", "known_error": "In our only test on a metal, Sb, the slope was nearly twice the measured one, while in 14 insulators without moments, half of 62 measured slopes, all under 10 cm⁻¹ per GPa, were met within 0.4."}, "notes": ["A Grüneisen parameter is −d ln ν/d ln V, and a slope is that times the frequency over the bulk modulus, both at zero pressure and 0 K.", "In our tests, two codes' Grüneisen parameters differed by up to 0.15 for lines above 170 cm⁻¹, and mostly by up to 0.4 for those from 90 to 150, and none under 90 was compared. For a line near 90 cm⁻¹ that pressure softens fast, they were −5.9 and −4.4.", "In our tests on 20 non-magnetic metals in r²SCAN, 1.5 times the k-points along each axis changed the highest line's Grüneisen parameter by 3% or less in 18, and by 10 and 14% in the other two.", "The k-points can move a metal's low modes far: in our tests a denser mesh raised one by half in one metal, and made a large imaginary one real in another.", "Wavevectors q are in the reciprocal axes of the conventional cell.", "The remaining notes are on the crystal's structure and ground state.", "A real form can lie above another if it is made at high pressure or temperature. DFT can also misrank two forms, as r²SCAN puts rutile above anatase, and hcp Co above bcc."], "caution": "Some of these results are doubtful; see the notes after them.", "structure": {"cell": {"a": 6.423}, "sites": [["Pd", "8c", 0.25, 0.25, 0.25], ["Zr", "4a", 0, 0, 0], ["Al", "4b", 0.5, 0.5, 0.5]], "relaxed_in": "r²SCAN", "starting_structure": "a calculated one from the Materials Project"}, "values": {"highest_mode_slope_cm-1_per_GPa": 3.2, "highest_mode_gruneisen_parameter": 2.11, "least_gruneisen_parameter_of_modes_from_50_cm-1": 2.11, "modes": [{"frequency_cm-1": 54, "symmetry": "T2g", "allowed_in": "Raman", "gruneisen_parameter": 7.9, "slope_cm-1_per_GPa": 2.7, "kinetic_energy_and_motion": "Pd 100%"}, {"frequency_cm-1": 170, "symmetry": "T1u", "allowed_in": "infrared", "gruneisen_parameter": 2.62, "slope_cm-1_per_GPa": 2.8, "kinetic_energy_and_motion": "Zr 50%, Pd 36%"}, {"frequency_cm-1": 242, "symmetry": "T1u", "allowed_in": "infrared", "gruneisen_parameter": 2.11, "slope_cm-1_per_GPa": 3.2, "kinetic_energy_and_motion": "Al 78%, Zr 22%"}], "bulk_modulus_GPa": 162}, "ground_state": {"method": "r²SCAN", "program": "dft", "energy_above_hull_meV_per_atom": 27, "magnetic_order": "none"}, "notes_on_the_results": {"notes": ["If it's really a metal, free electrons largely hide the infrared lines.", "Its harmonic spectrum, by frozen waves, has a mode of 16i cm⁻¹ at q = (1/2, 1/2, 0), so the crystal may distort at 0 K, and all of this is for the undistorted structure.", "The remaining notes are on the crystal's structure and ground state.", "The crystal lies 27 meV per atom above another structure of this formula, one from OQMD in space group P6_3/mmc."]}, "run_times": {"this_property": ["r²SCAN relaxation in a fixed cell, 3 runs (4 atoms, 15×15×15 k-mesh, 1 step): 9 to 10 s each on 4 vCPUs (AMD EPYC), summing to 29 s.", "r²SCAN DFPT Γ-point phonons with their ground state, 3 runs (4 atoms, 15×15×15 k-mesh): 1.8 to 2.0 min each on 16 vCPUs (AMD EPYC), summing to 5.8 min.", "Together these used 94 vCPU-minutes."]}}